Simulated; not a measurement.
{"formula": "AgTeF6", "space_group": "P-31c", "property": "magnetic ground state among collinear orders", "method": {"name": "r²SCAN", "program": "dft", "known_error": "On oxides and halides that come out as metals without a U in our tests, it told rightly whether a magnet has a net moment or is an antiferromagnet in 25 of 44, and gave moments to 32 of 38 that have no magnetic order. Its competing phases and elements may have used one too. Put on one zero, their energies agreed within 0.13 meV per atom in nine of ten, but about one magnetic run in fifty ended in another state."}, "notes": ["The values leave out spin–orbit coupling."], "caution": "Some of these results are doubtful; see the notes after them.", "structure": {"cell": {"a": 5.625, "c": 10.541}, "sites": [["Ag", "2c", "1/3", "2/3", 0.25], ["Te", "2b", 0, 0, 0], ["F", "12i", 0.0603, 0.3114, 0.1099]], "relaxed_in": "r²SCAN", "starting_structure": "a calculated one from the Alexandria database"}, "values": {"magnetic_order": "none", "kind_of_order_is_decided_in_this_method": true, "net_moment_μB_per_formula_unit": 0.0}, "ground_state": {"method": "r²SCAN", "program": "dft", "energy_above_hull_meV_per_atom": 102}, "notes_on_the_results": {"notes": ["No lower state came from starting with parallel or opposed spins.", "In our runs, under 1% of the halogen-rich crystals that began from a measured structure were metals without moments. So the real crystal may distort, split its valences or take moments, and have a gap, though HSE06 seldom opened one in such a metal's own structure."]}}